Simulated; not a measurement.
{"step": "Mo(CH3C(O)CC(CH3)O)(acac)* → Mo(acac)* + CH3C(O)CC(CH3)O*", "covered_by": "O*, 20 in the cell, or 11.4 a nm²", "abbreviations": {"acac": "acetylacetonate, C5H7O2"}, "face": "Mo(110)", "about": "Part of a network of reactions for the thermal atomic layer deposition of Mo on itself. The slab was cut from the crystal at rev-vdW-DF2's lattice (a = 3.149 Å), and is 6.7 Å thick, with its lowest 50% of atoms held. In rev-vdW-DF2's tests of this slab with Cl, CO and an adatom, a finer k-mesh than the energies' moved an energy of adsorption by up to 0.03 eV (1.5%), a wider cell (where the site was the same) by 0.02 eV (0.8%), and more held layers by 0.02 eV (0.9%), where the percentages are of those energies' mean size. ", "method": "Plane-wave PAW DFT in our DFT code. rev-vdW-DF2 made the structures and vibrations, from starts that learned potentials proposed, and r²SCAN+rVV10, optB88-vdW and RPBE are single points on those structures. optB88-vdW is close kin to rev-vdW-DF2, so their agreement shows little. RPBE has no dispersion, so it binds large fragments too weakly, to the slab and to each other. A star marks what is adsorbed. Energies are electronic, with no zero-point energy unless they say so. PET-MAD ran with D3 dispersion. The slab is Mo100, with its lowest 50 atoms held, in a cell of 1.75 nm² by 25 Å, with a dipole correction. Its k-mesh is 2×2 shifted for structures and 3×3 for energies, which are extrapolated from a Gaussian smearing of 0.2 eV. Each energy had a search for lower electronic states. rev-vdW-DF2's also tested for a magnet, and the other methods have spin only where it found one. In a bond or a structure the slab's atoms are marked (s) and the layer's (l), and z is from the slab's highest atom under the layer alone. Atoms count as bonded within 1.22 times the sum of their covalent radii plus 0.1 Å, and hollows of different stacking aren't told apart. Wavenumbers are with the slab held still, so by the reduced mass the stretch of a bond to one of its atoms is too low, by up to about half where that atom is much the lighter. The layer is held still too, so the stretch of a heavy atom's bond to one of its light atoms can be several times too low. The layer's copies are spectators, and whatever the equation names is added to them. Every structure has that same count, which stay whole on the slab but are arranged anew, and its energy is taken against the layer alone, as its own search arranged it, which needn't be the lowest way. What is added can squeeze the spectators into the rest of a small cell, which can cost more than on a wide face at this coverage. Only a metal atom that is added, bare or in a complex, may bond to spectators, and not if one of its ligands is their like. Any other bond to one counts as another species, and so as another step. Whether such a layer would form, or last at a process's temperature, isn't tested here. Each reactant and product is at its lowest found, in a cell of its own with the whole layer.", "the_layer_alone_in_rev-vdW-DF2": {"copies_by_their_bonds": {"O to 3 Mo": 16, "O to 4 Mo": 4}}, "search": "The learned potential PET-MAD began 32 scans, tried tops in 128 further arrangements of the spectators, and refined the lowest. A further search put DFT's top on the clean face among the spectators. DFT tried only the lowest few paths, and a lower one may exist. Moves between sites, of the spectators too, are taken to be faster than the step.", "known_errors": ["Against 15 barriers of small molecules on Ru, Rh, Ir and NiAl, derived from measurements (three are those of functionals that match molecular beams, one of them RPBE), the mean absolute error was 0.41 eV (46% of the mean size) in rev-vdW-DF2, 0.50 (55%) in r²SCAN+rVV10, 0.35 (39%) in optB88-vdW and 0.16 (18%) in RPBE. On average rev-vdW-DF2 put the 7 from the gas 0.56 eV (77%) too low, the 5 splittings on the surface 0.29 eV (31%) too low and the 3 recombinations 0.28 eV (22%) too high. In rev-vdW-DF2, 29 differences between them of over 0.2 eV (0.87 on average) were 58% off, and 86% had the right sign. So rev-vdW-DF2 missed our pass mark (0.2 eV and 25%, with differences under 50% off and 85% right in sign). RPBE met it. Trends between faces are barely tested. No measured case had a halogen, a precursor or a large ligand, or was on Mo or a silicide.", "In all 26 whole reactions that were checked against tabulated enthalpies (of metal halides, carbonyls and RuO₄), all four methods put the way from the gaseous precursor to the film too far uphill, by a mean 1.6 to 1.9 eV a molecule (47% to 57% of the mean size). Their spread doesn't show this error, and how it's shared among the steps is unknown.", "That check is of clean faces. Among spectators only two values were checked, water's binding among O on Ru and CO's barrier to burning among O on Rh (with 0.44 of a layer, against the measured 0.5), and the mean absolute error was 0.18 eV (20% of the mean size) in rev-vdW-DF2, 0.33 (37%) in r²SCAN+rVV10, 0.18 (21%) in optB88-vdW and 0.27 (30%) in RPBE. These are too few for a pass.", "A lower arrangement may exist. A fragment that is no step's reactant has seldom had such a start.", "Of 161 random states and tops on covered faces, a search twice as long from another seed found one lower by over 0.1 eV for 29 (18%), by 1.12 eV at most, and only a higher one for 25. It found one for 1 of the 2 that had none.", "In 14 random cases with no spin in the narrower cells, VASP's r²SCAN+rVV10 gave the saddles' heights over their two ends within 0.008 eV of this program's on average (1.0% of their mean size), and 0.04 eV at worst."], "outcome": "The top is a saddle that was converged on DFT's forces, with a negative curvature along its mode. DFT relaxations from its two sides gave the structures before and after it. Those could stop at 0.05 eV/Å, so either may be a shelf and no true minimum.", "top_above_the_reactants_eV": {"covered": {"rev-vdW-DF2": 1.35, "r²SCAN+rVV10": 1.43, "optB88-vdW": 1.31, "RPBE": 1.22, "range": "0.21 eV, 16% of their mean size (0.12 eV without RPBE)"}, "clean": {"rev-vdW-DF2": 1.7, "r²SCAN+rVV10": 1.79, "optB88-vdW": 1.67, "RPBE": 1.63}}, "top_above_the_products_eV": {"covered": {"rev-vdW-DF2": 2.88, "r²SCAN+rVV10": 3.03, "optB88-vdW": 2.85, "RPBE": 3.4, "range": "0.55 eV, 18% of their mean size (0.18 eV without RPBE)"}, "clean": {"rev-vdW-DF2": 1.31, "r²SCAN+rVV10": 1.33, "optB88-vdW": 1.41, "RPBE": 1.77}}, "reaction_energy_eV": {"covered": {"rev-vdW-DF2": -1.53, "r²SCAN+rVV10": -1.6, "optB88-vdW": -1.54, "RPBE": -2.18, "range": "0.65 eV, 38% of their mean size (0.07 eV without RPBE)", "signs": "agree"}, "clean": {"rev-vdW-DF2": 0.39, "r²SCAN+rVV10": 0.46, "optB88-vdW": 0.27, "RPBE": -0.14}}, "rise_of_the_top_from_the_clean_face_eV": {"rev-vdW-DF2": 3.71, "r²SCAN+rVV10": 3.81, "optB88-vdW": 3.31, "RPBE": 3.44, "range": "0.50 eV, 14% of their mean size (0.50 eV without RPBE)", "signs": "agree"}, "rates": {"about": "By transition-state theory, at kT/h over the highest in free energy of the top and the two sides, with no tunnelling, diffusion or count of equivalent paths. Where two fragments meet, a constant is per site, and is to be multiplied by both coverages. The adsorbate's atoms vibrate harmonically on a rigid slab, with imaginary modes and those under 50 cm⁻¹ raised to that, which understates the entropy of what is loosely bound. They leave out the layer's own vibrations and the entropy of its arrangements.", "°C": [200, 300, 400], "forward": {"rev-vdW-DF2_zero_point_change_to_the_top_eV": -0.04, "rev-vdW-DF2_prefactor_over_the_top_at_300_°C_per_s": "1.0e+13", "log10_rate_constant_per_s": {"rev-vdW-DF2": [-0.9, 1.5, 3.3], "r²SCAN+rVV10": [-1.8, 0.8, 2.7], "optB88-vdW": [-0.5, 1.9, 3.6], "RPBE": [0.4, 2.6, 4.2], "range": [2.2, 1.8, 1.5], "range_without_RPBE": [1.3, 1.1, 0.9]}}, "backward": {"rev-vdW-DF2_zero_point_change_to_the_top_eV": -0.08, "rev-vdW-DF2_prefactor_over_the_top_at_300_°C_per_s": "6.5e+12", "log10_rate_constant_per_s": {"rev-vdW-DF2": [-17.0, -11.8, -8.1], "r²SCAN+rVV10": [-18.6, -13.1, -9.2], "optB88-vdW": [-16.7, -11.5, -7.9], "RPBE": [-22.6, -16.4, -12.0], "range": [5.9, 4.9, 4.1], "range_without_RPBE": [1.9, 1.6, 1.3]}}}, "in_rev-vdW-DF2": {"apart": {"Mo(CH3C(O)CC(CH3)O)(acac)*": "Mo to 3 Mo; C to 2 Mo (×2); O to 2 Mo; Mo to a spectator's O", "Mo(acac)*": "Mo to 4 Mo; Mo to a spectator's O (×2)", "CH3C(O)CC(CH3)O*": "O to 2 Mo; C to 2 Mo; O to 1 Mo"}, "along_the_path": {"before": {"eV_against_the_top_on_the_structures_mesh": -1.32, "parting_Mo1–O28_Å": 2.13, "bonded": "Mo to 3 Mo; C to 2 Mo (×2); O to 2 Mo; Mo to a spectator's O"}, "top": {"eV_against_the_top_on_the_structures_mesh": 0.0, "parting_Mo1–O28_Å": 2.71, "bonded": "Mo to 4 Mo; C to 3 Mo (×2); O to 3 Mo; Mo to a spectator's O (×2)"}, "after": {"eV_against_the_top_on_the_structures_mesh": -0.06, "parting_Mo1–O28_Å": 3.42, "bonded": "Mo to 4 Mo; C to 3 Mo (×2); O to 3 Mo; Mo to a spectator's O (×2)"}}, "at_the_top": {"bonds_to_the_slab_Å": {"Mo1–Mo(s)": [2.54, 3.12, 3.13, 3.19], "C20–Mo(s)": [2.25, 2.45, 2.63], "O21–Mo(s)": [2.05, 2.2, 2.32], "C22–Mo(s)": [2.14, 2.21, 2.49]}, "own_bonds_Å": {"C2–C6": 1.49, "Mo1–O7": 1.94, "C6–O7": 1.32, "C6–C8": 1.39, "C8–C10": 1.41, "C10–C11": 1.5, "Mo1–O15": 1.99, "C10–O15": 1.29, "C16–C20": 1.51, "C20–O21": 1.48, "C20–C22": 1.49, "C22–C23": 1.5, "C23–C24": 1.5, "C23–O28": 1.24}, "bader_charge_e": -0.33, "bader_charges_e": {"Mo1": 1.51, "C2": 0.03, "C6": 0.65, "O7": -1.08, "C8": 0.0, "C10": 0.72, "C11": 0.03, "O15": -1.1, "C16": 0.03, "C20": 0.11, "O21": -1.02, "C22": -0.6, "C23": 0.92, "C24": -0.0, "O28": -1.1}, "work_function_eV": {"the_layer_alone": 6.07, "with_it": 4.58}, "wavenumbers_cm-1": "40i 38 56 70 78 85 100 106 119 134 152 155 158 168 195 199 209 224 236 254 260 286 301 326 347 397 410 432 473 499 513 545 572 583 622 654 661 666 759 784 910 919 942 964 992 993 1003 1005 1010 1012 1056 1143 1154 1165 1262 1316 1329 1344 1348 1350 1393 1396 1408 1413 1415 1417 1428 1439 1466 1532 1538 2931 2942 2943 2943 3000 3001 3004 3005 3022 3052 3055 3059 3120", "to_the_nearest_spectators_Å": ["Mo1–O(l) 1.99", "Mo1–O(l) 2.45", "H27–O(l) 2.53"], "structure_Å": "Mo1 0.00 0.00 2.18; C2 -2.51 2.61 4.39; H3 -2.77 3.18 3.48; H4 -3.39 2.55 5.04; H5 -1.71 3.17 4.90; C6 -2.02 1.27 3.99; O7 -0.86 1.27 3.37; C8 -2.72 0.09 4.21; H9 -3.67 0.14 4.75; C10 -2.23 -1.17 3.84; C11 -2.94 -2.43 4.22; H12 -3.21 -2.42 5.29; H13 -2.32 -3.30 3.98; H14 -3.87 -2.50 3.64; O15 -1.14 -1.31 3.15; C16 0.86 -4.56 3.04; H17 1.72 -5.22 3.23; H18 -0.05 -5.18 2.96; H19 0.73 -3.86 3.89; C20 1.09 -3.80 1.76; O21 -0.13 -3.05 1.39; C22 2.30 -2.94 1.55; C23 2.67 -2.34 2.87; C24 3.93 -2.75 3.57; H25 4.15 -3.81 3.38; H26 3.84 -2.53 4.65; H27 4.77 -2.17 3.16; O28 1.88 -1.54 3.39; Mo(s) 1.31 -1.89 -0.03; Mo(s) 0.48 0.66 -0.22; Mo(s) -1.34 -1.82 0.02; Mo(s) -2.20 0.68 0.07; Mo(s) 2.27 -4.51 -0.02; Mo(s) -0.38 -4.47 -0.08; Mo(s) 4.04 -2.22 -0.08; O(l) 1.72 -0.22 1.20; O(l) 0.79 2.11 1.22; O(l) 5.67 -3.07 0.98"}}, "notes": ["Some of the clean face's values are from a cell of another width."], "doubts": ["Some of these results are doubtful; see the notes after them."], "notes_on_the_results": {"doubts": ["In rev-vdW-DF2 1 of 5 starts of Mo(CH3C(O)CC(CH3)O)(acac)* didn't stay as they were. The lowest of those became MoO(CH3CCC(CH3)O)(acac)*, 0.29 eV below the given state, which may be short-lived.", "In rev-vdW-DF2 the minimum just after the top is shallow, and lies about 2.82 eV above the products' own states. The way on from there wasn't followed, so the barrier may be too low."]}, "run_times": ["a search for a fragment's layers with the learned potential PET-MAD (137 atoms): 3,365 s on 16 vCPUs (AMD EPYC).", "anneals by molecular dynamics, and relaxations with a learned potential, and not DFT (120 atoms): 127 s on one shared H100.", "relaxations with a learned potential, and not DFT (120 atoms): 2 s on one shared H100.", "rev-vdW-DF2 relaxation of a slab in our DFT code, 5 runs (120 atoms): 97 to 181 s each on 16 vCPUs (AMD EPYC).", "rev-vdW-DF2 single point on a slab in our DFT code, with a search for lower electronic states, 3 runs (120 atoms): 42 to 709 s each on 16 vCPUs (AMD EPYC).", "a search for a fragment's poses with the learned potential PET-MAD (128 atoms): 1,804 s on 16 vCPUs (Intel Xeon).", "a search for a step's saddles with the learned potential PET-MAD, 3 runs (128 to 148 atoms): 1,954 to 4,834 s each on 16 vCPUs (AMD EPYC).", "a search for a fragment's poses among spectators with the learned potential PET-MAD (148 atoms): 1,516 s on 16 vCPUs (Intel Xeon).", "rev-vdW-DF2 search for a saddle and its ends in our DFT code, with the learned potential PET-MAD choosing the steps (148 atoms): 9,405 s on 16 vCPUs (Intel Xeon).", "r²SCAN+rVV10 single point on a slab in our DFT code, with a search for lower electronic states, 2 runs (120 to 148 atoms): 326 to 430 s each on 16 vCPUs (AMD EPYC).", "optB88-vdW single point on a slab in our DFT code, with a search for lower electronic states, 2 runs (120 to 148 atoms): 104 to 151 s each on 16 vCPUs (AMD EPYC).", "RPBE single point on a slab in our DFT code, with a search for lower electronic states, 2 runs (120 to 148 atoms): 114 to 118 s each on 16 vCPUs (AMD EPYC).", "a run of our DFT code that needed more memory (148 atoms): 929 s on 16 vCPUs (Intel Xeon).", "rev-vdW-DF2 single point on a slab in our DFT code, with a search for lower electronic states (148 atoms): 767 s on 32 vCPUs (Intel Xeon).", "rev-vdW-DF2 force constants of an adsorbate by finite differences in our DFT code, 5 runs (148 atoms): 1,408 to 3,562 s each on 16 vCPUs (AMD EPYC, Intel Xeon)."]}